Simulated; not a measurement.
{"molecule": "InCl3(OH2)", "what": "The cross section and rate for the ionisation of aquatrichloroindium by electrons, with its polarisability, in the gas", "formula": "H2Cl3InO", "ligands": {"OH2": "aqua"}, "about": "Each species is calculated as one molecule in vacuum, in its lowest form found. Molecules are chosen to fill series, and some have never been made.", "series": ["The ions of MCl3(OH2), in the gas", "The ions of In(OH2)X3, in the gas", "The ions of InCl3L (L neutral), in the gas", "The ions of InClₙ(OH2), in the gas"], "method": {"structure": "The lowest form found of the neutral, a singlet, from starts that the learned potential OrbMol-v2 proposed. It was relaxed in ωB97X-D3(BJ), in PySCF.", "cross_section": "The binary-encounter-Bethe (BEB) model of Kim and Rudd (Phys. Rev. A 50, 3954), a formula with no fitted constant, on the binding and kinetic energies of Hartree–Fock orbitals from PySCF 2.15.1. Those are in def2-TZVP. The level with the largest share (94%) of the orbital that ωB97X-D3(BJ)'s ion lacks is moved to ωB97M-V's vertical ionisation energy, as is any that lies above that, and the others keep Hartree–Fock's energies, which are often too deep. The rates depend strongly on those levels, so they're rougher than the peak. It's the total over all the ions that a collision gives, but leaves out excitation followed by autoionisation. Orbitals of like energies are listed together. Atoms beyond Ne have that basis uncontracted, and SBKJC core potentials, after Huo and Kim (Chem. Phys. Lett. 319, 576). Ionisation from those cores is left out.", "on_G₀W₀'s_levels": "The same sum, on ωB97X-D3(BJ)'s orbitals in that basis, with their binding energies from PySCF's G₀W₀ (density-fitted, by analytic continuation), and with no level moved. Each estimates a band of the photoelectron spectrum, without spin–orbit coupling, though beyond about 20 eV a real band often breaks up into satellites. Levels that DFT puts deeper than 40 eV only keep DFT's energies, and are marked so. A level's make-up is Löwdin's, in the free atoms' orbitals.", "dipole_and_polarisability": "ωB97M-V without its VV10 term, in PySCF, with all electrons in x2c-TZVPPall and diffuse functions. The polarisability is the electronic part alone, from the dipole in small static fields."}, "checks_against_measurements": ["On 13 measured peak cross sections of main-group molecules (etchants, CO2 and halides of Si, Ga, Ge and Sn), BEB on Hartree–Fock's levels is off by a mean of 1.54 Å² (20.6%), and it misses the limits that were set beforehand (20% in values, 50% in their differences, and 85% of those with the right sign). Its mean signed error is -9.8%, and its largest is 3.71 Å². Its differences between related molecules are 38% off, and 10 of the 11 that are clearly not zero have the right sign. On those 13, BEB on G₀W₀'s levels is off by 22.7%, and misses the limits too. On 7 more (alcohols, oxides of nitrogen and C2H2), which are too few to judge, the two are off by 12.5% and 20.6%, or 16.1% and 19.5% with a rough value for SiMe4.", "The rates, and the cross sections away from the peak, aren't checked.", "On 240 measured photoelectron bands up to 20 eV, of 50 small closed-shell molecules with no metal (matched in order), G₀W₀ is off by a mean of 0.24 eV (1.6%) and at most 1.0 eV, which passes the limit of 3% that was set beforehand. On 58 measured first bands of closed shells, many with heavy atoms, G₀W₀ is off by a mean of 0.15 eV (1.3%) and at most 0.5 eV, which passes the limit of 3% that was set beforehand. Radicals' aren't checked.", "On 16 measured polarisabilities (of hydrides, halides, three metallocenes and OsO4), ωB97M-V is off by a mean of 0.31 Å³ (3.6%), which passes the limit of 6% that was set beforehand, as do its trends. It had no case like this one, so this counts as unchecked."], "vertical_ionisation_energy_eV": {"ωB97M-V": 11.39, "PBE0-D3(BJ)": 10.87, "r²SCAN-D4": 10.54, "B2GP-PLYP-D3(BJ)": 11.36, "CCSD(T)": 11.43}, "Hartree–Fock_orbitals_[binding_eV,kinetic_eV,electrons]": [[12.3, 25.1, 6, "moved to the ionisation energy"], [12.5, 23.9, 4], [12.8, 23.8, 2], [13.6, 23.7, 4], [15.1, 29.5, 2], [17.4, 56.6, 2], [19.4, 55.0, 2], [22.4, 49.8, 2], [28.1, 53.9, 4], [28.6, 53.5, 2], [29.7, 122.5, 4], [30.5, 82.3, 6], [39.8, 71.6, 2], [99.1, 89.6, 6], [146.3, 59.6, 2], [562.5, 794.4, 2]], "BEB_cross_section_Å²": {"12 eV": 0.198, "15 eV": 2.05, "20 eV": 5.56, "30 eV": 10.1, "50 eV": 14.1, "70 eV": 15.0, "100 eV": 14.6, "200 eV": 11.8, "500 eV": 7.05, "1000 eV": 4.32}, "its_peak": {"eV": 75, "Å²": 15.0}, "BEB_rate_coefficient_for_Maxwellian_electrons_m³_per_s": {"kT = 2 eV": {"value": 2.6e-16, "with_the_methods'_highest_and_lowest_ionisation_energies": [2.6e-16, 3.8e-16]}, "kT = 3 eV": {"value": 2.6e-15, "with_the_methods'_highest_and_lowest_ionisation_energies": [2.6e-15, 3.3e-15]}, "kT = 5 eV": {"value": 1.9e-14, "with_the_methods'_highest_and_lowest_ionisation_energies": [1.9e-14, 2.2e-14]}, "kT = 10 eV": {"value": 1e-13, "with_the_methods'_highest_and_lowest_ionisation_energies": [1e-13, 1.1e-13]}}, "on_G₀W₀'s_levels": {"G₀W₀_levels_[binding_eV,kinetic_eV,electrons,make-up]": [[11.6, 25.4, 8, "99% Cl 3p"], [11.8, 24.2, 2, "99% Cl 3p"], [12.1, 25.6, 2, "87% Cl 3p"], [12.8, 24.6, 4, "88% Cl 3p"], [14.2, 40.3, 2, "45% Cl 3p, 37% O 2p"], [15.7, 49.1, 2, "63% O 2p, 20% Cl 3p"], [17.7, 51.9, 2, "70% O 2p"], [21.3, 51.0, 2, "70% O 2p, 27% H 1s"], [24.0, 67.3, 4, "48% Cl 3s, 44% In 4d"], [24.7, 73.2, 2, "51% In 4d, 41% Cl 3s"], [25.9, 120.8, 4, "99% In 4d"], [26.2, 65.0, 6, "51% In 4d, 42% Cl 3s"], [34.9, 72.1, 2, "70% O 2s, 24% H 1s"], [86.6, 89.8, 6, "100% In 4p", "DFT's"], [129.7, 60.4, 2, "100% In 4s", "DFT's"], [525.8, 793.8, 2, "100% O 1s", "DFT's"]], "BEB_cross_section_Å²": {"12 eV": 0.17, "15 eV": 2.43, "20 eV": 6.2, "30 eV": 11.2, "50 eV": 15.4, "70 eV": 16.3, "100 eV": 15.9, "200 eV": 12.8, "500 eV": 7.66, "1000 eV": 4.69}, "its_peak": {"eV": 74, "Å²": 16.4}, "BEB_rate_coefficient_for_Maxwellian_electrons_m³_per_s": {"kT = 2 eV": 3.1e-16, "kT = 3 eV": 3e-15, "kT = 5 eV": 2.1e-14, "kT = 10 eV": 1.1e-13}, "agreement": "Its first level, at 11.56 eV, is 1% above ωB97M-V's vertical ionisation energy without its spin–orbit shift. Its peak is 9% above that on Hartree–Fock's levels, and its rate at kT = 3 eV is 14% above theirs."}, "in_ωB97M-V": {"dipole_moment_D": 4.11, "mean_polarisability_Å³": 12.6}, "atoms_in_ωB97X-D3(BJ)_Å": "In 0.000 0.000 0.000; Cl -0.337 -1.414 -1.776; Cl 0.927 2.087 -0.382; Cl -1.206 -0.317 1.951; O 1.925 -0.732 0.999; H 2.579 -0.019 1.008; H 1.744 -0.970 1.918", "run_times": ["ωB97X-D3(BJ) relaxations of a neutral species, with its vibrations, and its single points in four functionals and with spin–orbit coupling, and its ions at that structure, its Hartree–Fock orbitals and its dipole in small fields, in PySCF (7 atoms): 466 s on 8 vCPUs (AMD EPYC).", "ωB97X-D3(BJ) single points of a neutral and its cation, with the neutral's Hartree–Fock orbitals and G0W0 levels, in PySCF (7 atoms): 126 s on 4 vCPUs (AMD EPYC)."]}